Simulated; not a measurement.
{"formula": "LiMgF3", "space_group": "R3c", "property": "refractive index and optical absorption", "method": {"name": "r²SCAN by independent particles, moved to HSE06's gap, without excitons, local fields, phonons or spin–orbit coupling", "program": "dft", "known_error": "In our tests on 54 crystals with direct gaps over 1.2 eV, it missed the refractive index measured below the gap by 3% on average, while Abbe numbers were about a quarter too high, and absorption near the edge was often only half the measured."}, "notes": ["The onsets rest on HSE06's gap, which is too narrow in such halides, and leave out excitons, which lower a real edge and so take back part of that error. In our tests on five, that gap lay from 1.5 eV under the measured edge of absorption to 0.3 above it.", "The remaining notes are on the crystal's structure and ground state.", "The gap of a halide in r²SCAN is typically 25 to 35% too narrow, by our tests."], "values": {"refractive_index_at_long_wavelengths": 1.37, "electronic_permittivity": 1.89, "refractive_index_at_589_nm": 1.38, "birefringence_at_long_wavelengths": 0.002, "birefringence_at_589_nm": 0.002, "abbe_number": 130, "onset_of_direct_absorption_at_1_per_μm_eV": 10.15, "onset_above_band_gap_eV": 0.03, "onset_of_direct_absorption_at_10_per_μm_eV": 10.51, "direct_absorption_at_589_nm_per_μm": 0, "efficiency_of_an_ideal_solar_cell_0.5_μm_thick_by_direct_absorption_percent": 0.0}, "structure": {"cell": {"a": 5.003, "c": 13.645}, "sites": [["Li", "6a", 0, 0, 0], ["Mg", "6a", 0, 0, 0.2069], ["F", "18b", 0.0304, 0.3532, 0.2792]], "relaxed_in": "r²SCAN", "starting_structure": "a calculated one, made by putting other elements into a structure from the Materials Project or the Crystallography Open Database and relaxing it with the learned potential PET-OMat"}, "ground_state": {"method": "r²SCAN", "program": "dft", "energy_above_hull_meV_per_atom": 13, "magnetic_order": "none"}, "notes_on_the_results": {"notes": ["Every transition is moved up by 1.37 eV, which makes the least direct gap 10.13 eV, as in HSE06. That is also its band gap.", "The transition across r²SCAN's least direct gap, at Γ, is allowed: its Kane energy 2|p|²/m is 3.02 eV, as a mean over polarisations (0.00 across c and 9.0 along c). Another strong transition lies only 0.07 eV higher, and isn't counted.", "The polarisations' onsets lie close together: their spread, from where one reaches 1 per μm to where all do, is 0.06 eV.", "Up to 17 eV, the mean ε₂, smoothed by 0.1 eV, has peaks of 1.0 at 13.4 eV and 1.6 at 15.2 eV."]}, "run_times": {"this_property": ["HSE06 single point (10 atoms, 4×4×4 k-mesh): 19 s on 16 vCPUs (Intel Xeon).", "r²SCAN single point with independent-particle optics (10 atoms, 196 k-points, 65 bands, k·p interpolation between the k-points): 34 s on 4 vCPUs (Intel Xeon).", "r²SCAN single point with independent-particle optics (10 atoms, 196 k-points, 1 k-point for the optics, 22 empty bands): 10 s on 4 vCPUs (Intel Xeon).", "Together these used 8.0 vCPU-minutes."]}}